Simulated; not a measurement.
{"material": "amorphous SiO₂/largely crystalline HfO₂ with an oxide layer of 50% Sc and 50% Sr", "family": "dipole layers between amorphous silica and largely crystalline hafnia", "design": {"dopant": "Sr", "codopant": "Sc", "share": 50}, "added_cations_1e14_per_cm2": {"Sc": 3.63, "Sr": 3.63}, "method": "Learned potentials made this structure. NEP89 quenched the two films, and PET-MAD relaxed them, and then, with every mass set to 25 u, melted the middle of the stack at 5000 K, held it at 3200 K for 4.5 ps, cooled it to 1400 K in 9 ps and then to 100 K, and relaxed it. r²SCAN at 500 eV (PAW, Γ point, dipole correction) then relaxed it for up to 12 steps, towards 0.12 eV/Å. Atoms tagged 0 stayed where the potentials put them, and those tagged 2 moved as one body. The undoped stacks' and crystalline oxides' values were calculated beforehand in the DFT code, with the same PAW files. A threshold shift is the vacuum step of a blank, which is the same stack with a layer of HfO₂, less this stack's.", "check_against_measurements": "This method missed its check: for six elements, differences between mean shifts were 0.32 V off, where 0.25 was allowed and predicting no change gives 0.44. That supports a large change's direction, and not its size. The other quantities are unchecked. Measured with Sc alone, in other stacks: −0.05 V for a whole film of its oxide, with fixed charge taken out (Adachi et al., ECS Transactions 11(4), 157, 2007). Measured with Sr alone, in other stacks: the most negative of five caps of unknown dose (Kirsch et al., Applied Physics Letters, 2008), whose shifts were 0.25 to 0.6 V in size (Sivasubramani et al., VLSI Symposium 2007).", "limits": "There is no silicon channel, gate metal or fixed charge, and the layer was put at the interface by hand. The potentials have no explicit long-range electrostatics. PET-MAD's energies favour large dipoles more than r²SCAN's do, so it probably exaggerates differences between layers. The slab's free faces can set its gap. The melt's height is fixed by an assumed volume for each oxide, which the added thickness mostly repeats.", "note": "This is one small glass. Its step scatters from glass to glass by 0.6 to 1.2 V, depending on the layer, so only the mean of many is a prediction. A state's shares are as the DFT code divides it among the atoms, and another division would give other shares.", "zero_of_the_shifts": "The blank only adds HfO₂ to HfO₂, which should shift nothing, yet its vacuum step lies 0.26 ± 0.05 V from that of the stack with no layer, for an unknown cause. So the zero of these shifts is unsure by about that much, and those from the blank were mostly more negative than the measured ones.", "threshold_shift_of_all_cells_V": {"mean": -0.715, "standard_error": 0.079, "cells": 128, "mean_from_the_stack_with_no_layer": -0.45}, "r2SCAN": {"vacuum_step_hafnia_less_silica_eV": -0.68, "slab_gap_eV": 4.163, "highest_filled_state_shares": {"O": 0.95, "Si": 0.0, "Hf": 0.04, "Sr": 0.01, "Sc": 0.0}, "lowest_empty_state_shares": {"O": 0.58, "Si": 0.08, "Hf": 0.06, "Sr": 0.19, "Sc": 0.09}, "threshold_shift_V": -0.49, "largest_force_left_eV_per_angstrom": 0.244, "dopants": {"Sc": {"effective_coordination_number": 4.92, "oxygen_bond_angstrom": 2.078, "share_of_its_oxygens_on_Si": 0.33, "share_of_its_oxygens_on_Hf": 0.72}, "Sr": {"effective_coordination_number": 4.86, "oxygen_bond_angstrom": 2.526, "share_of_its_oxygens_on_Si": 0.43, "share_of_its_oxygens_on_Hf": 0.57}}, "Si_O_Si_bridges": 43, "oxygens_on_one_Si": 10, "O_O_bonds": 0}, "structure_from_the_learned_potentials": {"cell_angstrom": [10.5, 10.5, 29.0], "elements": "O O O O O Si Si O O O O O O O Si O O Si O O O Si Si Si Si O O Si O O O Si O Si O O O O O O O Si O O O Si O Si O O Si Si O O Si O Si O O Si Si O O O Si O Si O O Si O Si Hf Hf Hf Hf Hf O O O O Hf O O Hf O Hf Hf Hf O O O O Hf O Hf O O O O O O O O O O O O O O O Hf Hf O Hf O Hf O O O Hf O Hf O O O O Hf O Hf O Hf Hf Hf O O O O O O O O O Hf O Sr O O O O Sr O O Sc O Sr O Sc Sr O Sc Sc", "tags": "111011110011111000011110100010110000011011011000010000010010110001100001212121212122212122111222111222212211211212212212111122111111212212212211111111111111111111", "positions_angstrom": [[2.709, 7.306, 10.424], [6.344, 3.138, 16.634], [1.761, 4.582, 10.209], [6.349, 4.383, 5.84], [6.934, 8.982, 9.323], [3.43, 6.354, 11.608], [0.765, 3.439, 10.93], [1.654, 2.12, 10.538], [3.03, 7.819, 6.192], [0.044, 4.913, 8.57], [0.022, 0.332, 9.91], [8.323, 2.885, 12.456], [4.994, 6.876, 11.654], [7.061, 5.051, 11.492], [1.29, 0.59, 10.862], [4.617, 9.996, 6.36], [5.6, 1.878, 5.846], [1.66, 4.864, 8.626], [2.139, 3.711, 7.594], [2.476, 6.638, 12.873], [5.744, 2.986, 12.336], [7.109, 3.437, 11.526], [2.486, 8.672, 9.515], [7.954, 4.515, 6.104], [6.461, 6.477, 11.025], [3.749, 8.804, 8.541], [10.024, 2.492, 7.526], [2.183, 3.877, 5.973], [6.864, 2.849, 9.983], [4.959, 3.397, 7.919], [7.642, 10.279, 11.509], [8.676, 2.459, 14.029], [3.728, 3.622, 5.543], [8.817, 10.15, 6.24], [9.662, 0.844, 5.508], [1.021, 2.878, 5.378], [1.15, 9.013, 8.539], [3.382, 2.206, 12.831], [6.378, 6.46, 9.397], [2.187, 6.271, 8.031], [0.847, 3.631, 12.546], [4.172, 3.113, 11.774], [5.723, 0.973, 8.319], [9.39, 8.596, 10.08], [2.449, 9.927, 10.575], [6.803, 7.678, 8.391], [1.872, 5.429, 5.565], [10.202, 9.527, 9.022], [5.679, 7.827, 7.222], [9.423, 9.582, 14.362], [5.149, 3.364, 6.292], [10.038, 2.383, 5.898], [9.385, 9.998, 7.741], [8.171, 4.303, 7.719], [5.798, 0.552, 6.736], [4.363, 2.388, 10.289], [9.48, 3.697, 8.468], [8.848, 3.365, 5.358], [7.616, 1.198, 14.229], [4.233, 8.568, 7.027], [7.883, 8.978, 10.68], [9.776, 3.295, 10.104], [7.244, 10.468, 6.357], [8.555, 5.945, 5.587], [9.135, 7.288, 6.307], [3.76, 4.698, 11.699], [5.505, 2.406, 9.116], [8.223, 7.359, 7.666], [0.26, 7.228, 6.484], [1.817, 6.752, 6.52], [8.934, 8.699, 5.505], [7.919, 10.113, 14.729], [0.859, 1.386, 23.206], [4.769, 4.98, 19.484], [3.453, 3.137, 22.121], [10.339, 8.376, 19.473], [8.702, 6.636, 22.098], [10.072, 1.807, 14.601], [2.337, 4.885, 21.826], [8.875, 6.506, 19.987], [7.582, 4.887, 21.813], [1.932, 3.085, 17.461], [4.824, 3.141, 23.594], [7.266, 10.131, 23.631], [6.118, 1.385, 23.217], [0.774, 6.625, 19.212], [3.454, 6.638, 22.118], [9.4, 5.226, 16.007], [8.7, 10.136, 22.097], [2.01, 3.134, 23.642], [0.982, 1.219, 17.523], [3.446, 4.402, 17.829], [3.57, 6.645, 19.908], [6.119, 4.886, 23.214], [10.068, 3.136, 23.573], [0.863, 4.884, 23.208], [1.088, 10.137, 19.706], [8.569, 3.838, 14.893], [0.782, 9.12, 17.327], [4.863, 1.393, 21.636], [4.864, 8.387, 21.634], [7.267, 6.636, 23.629], [2.009, 6.637, 23.635], [8.98, 10.171, 19.962], [7.583, 8.386, 21.81], [10.11, 1.39, 21.616], [8.938, 3.07, 19.962], [8.54, 4.764, 18.012], [10.111, 8.39, 21.618], [5.649, 5.754, 17.589], [9.009, 1.417, 17.929], [6.12, 8.384, 23.213], [7.53, 6.695, 18.372], [7.267, 3.138, 23.631], [0.862, 8.387, 23.206], [0.467, 4.612, 17.359], [3.452, 10.14, 22.117], [4.823, 10.14, 23.589], [2.102, 3.245, 15.414], [2.008, 10.137, 23.638], [4.77, 1.638, 19.534], [3.913, 10.154, 19.887], [7.492, 2.816, 18.172], [8.872, 8.252, 18.182], [10.069, 6.638, 23.572], [4.823, 6.638, 23.594], [3.44, 1.496, 17.984], [10.293, 1.418, 19.497], [0.946, 3.126, 19.359], [4.801, 8.208, 19.465], [3.667, 3.233, 20.097], [10.187, 4.841, 19.394], [8.7, 3.137, 22.098], [2.409, 10.201, 18.204], [2.335, 1.389, 21.823], [10.111, 4.885, 21.62], [7.976, 6.571, 16.242], [2.338, 8.39, 21.825], [4.861, 4.891, 21.635], [6.464, 0.997, 18.687], [10.067, 10.142, 23.571], [7.582, 1.386, 21.82], [8.215, 10.224, 16.323], [10.421, 0.088, 16.071], [7.48, 7.621, 11.528], [5.758, 0.412, 12.629], [6.328, 8.519, 18.14], [3.743, 5.683, 15.24], [0.981, 0.426, 12.417], [1.546, 0.051, 14.987], [0.871, 8.686, 13.326], [6.077, 3.393, 19.464], [0.534, 6.018, 15.049], [7.792, 10.04, 18.258], [3.573, 8.57, 17.805], [2.116, 6.662, 17.216], [6.556, 9.356, 14.365], [2.069, 5.066, 14.193], [5.683, 7.63, 15.779], [6.124, 6.592, 19.865], [1.54, 1.814, 13.822], [4.842, 4.398, 16.36]]}, "structure_after_r2SCAN": {"cell_angstrom": [10.5, 10.5, 29.0], "elements": "O O O O O Si Si O O O O O O O Si O O Si O O O Si Si Si Si O O Si O O O Si O Si O O O O O O O Si O O O Si O Si O O Si Si O O Si O Si O O Si Si O O O Si O Si O O Si O Si Hf Hf Hf Hf Hf O O O O Hf O O Hf O Hf Hf Hf O O O O Hf O Hf O O O O O O O O O O O O O O O Hf Hf O Hf O Hf O O O Hf O Hf O O O O Hf O Hf O Hf Hf Hf O O O O O O O O O Hf O Sr O O O O Sr O O Sc O Sr O Sc Sr O Sc Sc", "tags": "111011110011111000011110100010110000011011011000010000010010110001100001212121212122212122111222111222212211211212212212111122111111212212212211111111111111111111", "positions_angstrom": [[2.714, 7.319, 10.344], [5.662, 2.965, 15.995], [1.74, 4.526, 10.19], [6.349, 4.383, 5.84], [6.913, 9.004, 9.285], [3.344, 6.369, 11.555], [0.697, 3.415, 10.884], [1.593, 2.087, 10.608], [3.03, 7.819, 6.192], [0.044, 4.913, 8.57], [0.031, 0.281, 9.977], [8.239, 2.848, 12.199], [4.914, 6.918, 11.71], [6.96, 5.091, 11.492], [1.308, 0.538, 10.921], [4.617, 9.996, 6.36], [5.6, 1.878, 5.846], [1.66, 4.864, 8.626], [2.139, 3.711, 7.594], [2.228, 6.63, 12.676], [5.641, 3.013, 12.266], [6.976, 3.479, 11.44], [2.485, 8.698, 9.498], [7.954, 4.515, 6.104], [6.373, 6.522, 11.03], [3.749, 8.804, 8.541], [10.024, 2.492, 7.526], [2.183, 3.877, 5.973], [6.776, 2.908, 9.909], [4.959, 3.397, 7.919], [7.551, 10.311, 11.443], [8.404, 2.349, 13.745], [3.728, 3.622, 5.543], [8.817, 10.15, 6.24], [9.662, 0.844, 5.508], [1.021, 2.878, 5.378], [1.15, 9.013, 8.539], [3.261, 2.284, 12.802], [6.303, 6.494, 9.401], [2.187, 6.271, 8.031], [0.682, 3.7, 12.469], [4.073, 3.152, 11.734], [5.723, 0.973, 8.319], [9.35, 8.594, 10.054], [2.529, 9.983, 10.514], [6.803, 7.678, 8.391], [1.872, 5.429, 5.565], [10.202, 9.527, 9.022], [5.679, 7.827, 7.222], [9.096, 9.582, 13.949], [5.149, 3.364, 6.292], [10.038, 2.383, 5.898], [9.385, 9.998, 7.741], [8.171, 4.303, 7.719], [5.798, 0.552, 6.736], [4.292, 2.339, 10.266], [9.48, 3.697, 8.468], [8.848, 3.365, 5.358], [7.324, 1.116, 13.883], [4.233, 8.568, 7.027], [7.848, 9.002, 10.648], [9.742, 3.26, 10.056], [7.244, 10.468, 6.357], [8.555, 5.945, 5.587], [9.135, 7.288, 6.307], [3.74, 4.74, 11.559], [5.442, 2.396, 9.098], [8.223, 7.359, 7.666], [0.26, 7.228, 6.484], [1.817, 6.752, 6.52], [8.934, 8.699, 5.505], [7.518, 9.964, 14.173], [0.044, 1.339, 22.62], [4.124, 4.977, 18.91], [2.638, 3.089, 21.535], [9.663, 8.463, 18.914], [7.887, 6.589, 21.511], [9.823, 1.747, 14.297], [1.522, 4.838, 21.239], [8.001, 6.287, 19.443], [6.767, 4.84, 21.227], [1.408, 3.105, 17.442], [4.009, 3.093, 23.008], [6.451, 10.083, 23.045], [5.303, 1.337, 22.631], [-0.052, 6.634, 18.754], [2.639, 6.591, 21.532], [8.904, 5.214, 15.589], [7.885, 10.089, 21.51], [1.196, 3.086, 23.056], [0.274, 1.359, 17.192], [2.775, 4.587, 17.375], [2.816, 6.626, 19.303], [5.304, 4.839, 22.628], [9.254, 3.088, 22.986], [0.048, 4.836, 22.622], [0.416, 10.162, 19.137], [8.175, 3.686, 14.629], [-0.062, 9.12, 16.914], [4.048, 1.345, 21.049], [4.049, 8.339, 21.048], [6.452, 6.589, 23.042], [1.194, 6.589, 23.048], [8.234, 10.174, 19.374], [6.768, 8.338, 21.224], [9.296, 1.342, 21.03], [8.131, 2.974, 19.357], [7.874, 4.68, 17.419], [9.296, 8.343, 21.032], [5.092, 5.538, 17.042], [8.335, 1.31, 17.235], [5.305, 8.336, 22.626], [6.796, 6.596, 17.816], [6.452, 3.09, 23.044], [0.048, 8.34, 22.619], [-0.115, 4.553, 16.987], [2.637, 10.092, 21.531], [4.008, 10.092, 23.003], [1.887, 3.277, 15.24], [1.193, 10.089, 23.052], [4.101, 1.562, 18.972], [3.2, 10.125, 19.281], [6.783, 2.737, 17.538], [8.103, 8.169, 17.774], [9.255, 6.59, 22.986], [4.008, 6.59, 23.008], [2.84, 1.481, 17.377], [9.539, 1.382, 18.956], [0.178, 3.125, 19.089], [4.037, 8.191, 18.864], [2.836, 3.144, 19.417], [9.397, 4.815, 18.898], [7.885, 3.09, 21.512], [1.72, 10.221, 17.491], [1.52, 1.341, 21.236], [9.296, 4.837, 21.034], [7.461, 6.529, 15.683], [1.523, 8.342, 21.238], [4.046, 4.844, 21.049], [5.785, 0.93, 18.116], [9.252, 10.095, 22.985], [6.767, 1.338, 21.233], [7.648, 9.943, 15.8], [9.686, 0.192, 15.791], [7.431, 7.644, 11.49], [5.39, 0.38, 12.173], [5.564, 8.42, 17.499], [3.417, 5.593, 14.708], [1.107, 0.261, 12.478], [1.261, 0.073, 15.201], [0.628, 8.515, 13.441], [5.327, 3.312, 18.84], [0.105, 6.059, 14.707], [7.016, 9.897, 17.675], [2.811, 8.547, 17.222], [1.465, 6.589, 16.916], [6.162, 9.24, 13.745], [1.642, 5.003, 13.893], [5.232, 7.333, 15.014], [5.36, 6.602, 19.304], [1.428, 1.724, 13.928], [4.065, 4.131, 15.84]]}, "run_times": ["melt and quench of 2 cells with the learned potential PET-MAD, 64 runs (162 atoms): 1,805 to 4,701 s each on 4 vCPUs (AMD EPYC, Intel Xeon).", "r²SCAN relaxation, 128 runs (162 atoms): 118 to 1,779 s each on 16 vCPUs (AMD EPYC, Intel Xeon).", "HSE06 single point, 4 runs (162 atoms): 430 to 992 s each on 16 vCPUs (AMD EPYC, Intel Xeon)."]}